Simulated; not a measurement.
{"step": "Ir(C2H5)(CO)3* → Ir(CO)3* + C2H5*", "face": "Ir(111)", "about": "Part of a network of reactions for the thermal atomic layer deposition of Ir on itself. The slab was cut from the crystal at rev-vdW-DF2's lattice (a = 3.859 Å), and is 11.1 Å thick, with its lowest 67% of atoms held. In rev-vdW-DF2's tests of this slab with Cl, CO and an adatom, a finer k-mesh than the energies' moved an energy of adsorption by up to 0.02 eV (1.0%), a wider cell (where the site was the same) by 0.05 eV (2.3%), and more held layers by 0.06 eV (2.9%), where the percentages are of those energies' mean size.", "method": "Plane-wave PAW DFT in our DFT code. rev-vdW-DF2 made the structures and vibrations, from starts that learned potentials proposed, and r²SCAN+rVV10, optB88-vdW and RPBE are single points on those structures. optB88-vdW is close kin to rev-vdW-DF2, so their agreement shows little, and RPBE has no dispersion, so it binds large fragments too weakly. A star marks what is adsorbed. Each fragment is alone in its cell on a clean face, where a film that grows is crowded and rough. Energies are electronic, with no zero-point energy unless they say so. The slab is Ir96, with its lowest 64 atoms held, in a cell of 1.03 nm² by 30 Å, with a dipole correction. Its k-mesh is 2×2 shifted for structures and 3×3 shifted for energies, which are extrapolated from a Gaussian smearing of 0.2 eV. Each energy had a search for lower electronic states. rev-vdW-DF2's also tested for a magnet, and the other methods have spin only where it found one. Wavenumbers are with the slab held still, so by the reduced mass the stretch of a bond to one of its atoms is too low, by up to about half where that atom is much the lighter. Reactants and products are each at their lowest found, and apart, from runs that aren't among those timed here. Atoms count as bonded within 1.22 times the sum of their covalent radii plus 0.1 Å, and hollows of different stacking aren't told apart.", "search": "The learned potential PET-MAD began 18 scans and 40 guesses with the bonds half made, and refined the lowest, which it also tried at 24 other places. Another learned potential climbed from 32 copies of the lowest tops. A second search began from a low pose of Ir(C2H5)(CO)3* that DFT had relaxed. DFT tried 4 of the lowest paths, and a lower one may exist. Moves between sites and conformers are taken to be faster than the step. One calculator jumped between all these structures, which is the likely cause of any warning on its trajectory's energy.", "known_errors": ["Against 15 barriers of small molecules on Ru, Rh, Ir and NiAl, derived from measurements (three are those of functionals that match molecular beams, one of them RPBE), the mean absolute error was 0.41 eV (46% of the mean size) in rev-vdW-DF2, 0.50 (55%) in r²SCAN+rVV10, 0.35 (39%) in optB88-vdW and 0.16 (18%) in RPBE. On average rev-vdW-DF2 put the 7 from the gas 0.56 eV (77%) too low, the 5 splittings on the surface 0.29 eV (31%) too low and the 3 recombinations 0.28 eV (22%) too high. In rev-vdW-DF2, 29 differences between them of over 0.2 eV (0.87 on average) were 58% off, and 86% had the right sign. So rev-vdW-DF2 missed our pass mark (0.2 eV and 25%, with differences under 50% off and 85% right in sign). RPBE met it. Trends between faces are barely tested. No measured case had a halogen, a precursor or a large ligand, or was on Mo or a silicide.", "In all 26 whole reactions that were checked against tabulated enthalpies (of metal halides, carbonyls and RuO₄), all four methods put the way from the gaseous precursor to the film too far uphill, by a mean 1.6 to 1.9 eV a molecule (47% to 57% of the mean size). Their spread doesn't show this error, and how it's shared among the steps is unknown.", "A random 162 steps were searched again on PET-MAD alone, about three times as hard and from another seed. In rev-vdW-DF2 its top was over 0.1 eV lower (about 14% of a typical barrier) in 24, and that much higher in 11. Only 10 of the lower ones were converged saddles that lead to the products, and those were at most 0.5 eV lower.", "As a test of the program alone, VASP made r²SCAN+rVV10 single points on the same structures for 1099 steps of smaller fragments without spin. Its barriers differed from our DFT code's by a mean 0.004 eV (0.6% of their mean size), and by at most 0.03."], "outcome": "The top is a saddle that was converged on DFT's forces, with a negative curvature along its mode. DFT relaxations from its two sides gave the structures before and after it. Those could stop at 0.05 eV/Å, so either may be a shelf and no true minimum.", "top_above_the_reactants_eV": {"rev-vdW-DF2": 1.05, "r²SCAN+rVV10": 1.1, "optB88-vdW": 1.08, "RPBE": 1.35, "range": "0.30 eV, 26% of their mean size (0.05 eV without RPBE)"}, "reaction_energy_eV": {"rev-vdW-DF2": 0.0, "r²SCAN+rVV10": 0.11, "optB88-vdW": -0.14, "RPBE": -0.38, "range": "0.49 eV, 311% of their mean size (0.25 eV without RPBE)", "signs": "differ"}, "rates": {"about": "By transition-state theory, at kT/h over the highest in free energy of the top and the two sides, with no tunnelling, diffusion or count of equivalent paths. Where two fragments meet, a constant is per site, and is to be multiplied by both coverages. The adsorbate's atoms vibrate harmonically on a rigid slab, with imaginary modes and those under 50 cm⁻¹ raised to that, which understates the entropy of what is loosely bound.", "°C": [200, 300, 400], "forward": {"rev-vdW-DF2_zero_point_change_to_the_top_eV": -0.08, "rev-vdW-DF2_prefactor_over_the_top_at_300_°C_per_s": "1.5e+12", "log10_rate_constant_per_s": {"rev-vdW-DF2": [1.9, 3.7, 5.0], "r²SCAN+rVV10": [1.3, 3.3, 4.6], "optB88-vdW": [1.5, 3.4, 4.8], "RPBE": [-1.3, 1.1, 2.7], "range": [3.2, 2.6, 2.3], "range_without_RPBE": [0.6, 0.4, 0.4]}}, "backward": {"rev-vdW-DF2_zero_point_change_to_the_top_eV": -0.09, "rev-vdW-DF2_prefactor_over_the_top_at_300_°C_per_s": "3.9e+10", "log10_rate_constant_per_s": {"rev-vdW-DF2": [0.3, 2.1, 3.4], "r²SCAN+rVV10": [1.0, 2.6, 3.8], "optB88-vdW": [-1.5, 0.6, 2.1], "RPBE": [-6.9, -3.9, -1.7], "range": [7.9, 6.5, 5.5], "range_without_RPBE": [2.5, 2.0, 1.7]}}}, "in_rev-vdW-DF2": {"apart": {"Ir(C2H5)(CO)3*": "Ir to 3 Ir; C to 1 Ir (×2); C to 3 Ir", "Ir(CO)3*": "Ir to 3 Ir; C to 1 Ir", "C2H5*": "C to 1 Ir"}, "along_the_path": {"before": {"eV_against_the_top_on_the_structures_mesh": -1.03, "parting_Ir1–C2_Å": 2.07, "bonded": "Ir to 3 Ir; C to 1 Ir (×2); C to 3 Ir"}, "top": {"eV_against_the_top_on_the_structures_mesh": 0.0, "parting_Ir1–C2_Å": 2.26, "bonded": "Ir to 3 Ir; C to 1 Ir (×2); C to 3 Ir"}, "after": {"eV_against_the_top_on_the_structures_mesh": -0.53, "parting_Ir1–C2_Å": 3.06, "bonded": "Ir to 3 Ir; C to 1 Ir (×3); C to 3 Ir"}}, "at_the_top": {"bonds_to_the_slab_Å": {"Ir1–Ir(s)": [2.53, 2.63, 2.79], "C9–Ir(s)": [2.0], "C11–Ir(s)": [1.96], "C13–Ir(s)": [2.03, 2.08, 2.12]}, "own_bonds_Å": {"Ir1–C2": 2.26, "Ir1–H3": 1.94, "C2–H3": 1.17, "C2–C5": 1.52, "Ir1–C9": 1.99, "C9–O10": 1.19, "Ir1–C11": 2.16, "C11–O12": 1.18, "Ir1–O14": 2.23, "C13–O14": 1.26}, "bader_charge_e": -0.58, "bader_charges_e": {"Ir1": 0.54, "C2": -0.25, "C5": 0.04, "C9": 0.81, "O10": -1.07, "C11": 0.83, "O12": -1.06, "C13": 0.49, "O14": -1.04}, "work_function_eV": {"clean": 5.75, "with_it": 5.56}, "d_band_centre_of_the_bonded_atoms_when_clean_eV": -2.13, "largest_move_of_a_slab_atom_Å": 0.33, "wavenumbers_cm-1": "310i 62 71 76 101 118 156 158 182 186 214 218 247 273 302 338 390 403 418 440 441 462 482 488 522 882 965 985 1125 1169 1330 1361 1372 1416 1424 1781 1837 2274 2920 2964 2981 3011", "structure_Å": "Ir1 0.00 0.00 2.13; C2 -1.85 1.22 2.61; H3 -1.03 1.01 3.43; H4 -1.76 2.31 2.55; C5 -3.15 0.71 3.22; H6 -4.00 1.27 2.79; H7 -3.16 0.86 4.31; H8 -3.33 -0.35 3.03; C9 -1.14 -1.62 2.10; O10 -1.57 -2.35 2.94; C11 1.77 -1.23 2.28; O12 2.30 -1.59 3.27; C13 1.71 1.96 1.34; O14 1.41 1.68 2.53; Ir(s) -1.09 -1.31 0.13; Ir(s) 1.73 -1.25 0.32; Ir(s) 0.33 1.20 -0.08; Ir(s) 3.14 1.16 0.06; Ir(s) 1.71 3.56 0.09"}}, "doubts": ["Some of these results are doubtful; see the notes after them."], "notes_on_the_results": {"doubts": ["Ir(C2H5)(CO)3* has a ligand that touches its Ir only by another atom than the usual C, which is 2.69 Å away."]}, "run_times": ["a search for a fragment's poses with the learned potential PET-MAD (110 atoms): 1,360 s on 16 vCPUs (AMD EPYC).", "a search for a step's saddles with the learned potential PET-MAD, 2 runs (110 atoms): 1,815 to 3,549 s each on 16 vCPUs (Intel Xeon).", "rev-vdW-DF2 search for a saddle and its ends in our DFT code, with the learned potential PET-MAD choosing the steps, 3 runs (110 atoms): 949 to 3,201 s each on 16 vCPUs (AMD EPYC, Intel Xeon).", "rev-vdW-DF2 relaxation of a slab in our DFT code (96 atoms): 58 s on 16 vCPUs (AMD EPYC).", "rev-vdW-DF2 single point on a slab in our DFT code, with a search for lower electronic states, 3 runs (96 to 110 atoms): 37 to 755 s each on 16 vCPUs (AMD EPYC).", "r²SCAN+rVV10 single point on a slab in our DFT code, with a search for lower electronic states, 2 runs (96 to 110 atoms): 276 to 403 s each on 16 vCPUs (AMD EPYC).", "optB88-vdW single point on a slab in our DFT code, with a search for lower electronic states, 2 runs (96 to 110 atoms): 70 to 95 s each on 16 vCPUs (AMD EPYC).", "RPBE single point on a slab in our DFT code, with a search for lower electronic states, 2 runs (96 to 110 atoms): 52 to 69 s each on 16 vCPUs (AMD EPYC).", "searches for saddles and their ends with a learned potential, and not DFT (110 atoms): 19 s on one shared H100.", "rev-vdW-DF2 force constants of an adsorbate by finite differences in our DFT code, 3 runs (110 atoms): 945 to 1,263 s each on 16 vCPUs (AMD EPYC, Intel Xeon)."]}